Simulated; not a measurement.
{"formula": "Fr2CuAsI6", "space_group": "Fm-3m", "property": "relaxed structure and formation energy", "method": {"name": "r²SCAN+rVV10", "program": "dft", "known_error": "On compounds with a large volume per atom in our tests, it missed measured formation enthalpies by 0.06 eV per atom and volumes by 1.7% on average."}, "notes": ["A learned potential took the relaxation's first steps, and DFT finished it. No distortion of lower symmetry was looked for, except any that an order of spins or orbitals brings, so the crystal may be unstable against one.", "The values with spin–orbit coupling rest on a further run, with no atom moved. All the others leave it out.", "The hull is built from a list of measured and predicted phases of these elements, in the same method. Most of those were relaxed by a learned potential and then loosely by DFT, which in a few left the potential's cell as it was.", "Our list of phases has no other structure of this formula, so none was compared.", "Nearly all the compounds of Fr from which the hull is built are copies of like elements' compounds, so a missing competing phase is likelier than usual.", "r²SCAN binds monovalent Cu in halides too weakly against divalent Cu and the metal, by 0.3 to 0.5 eV for each Cu atom in our tests against measurement. So it makes the real CuCl, CuBr and CuI unstable, and halides with less Cu too stable.", "Francium has no stable isotope, so this crystal is radioactive.", "r²SCAN+rVV10 puts Cu's and Ag's filled d levels too high, so such a compound's gap is typically 1 to 2 eV too narrow, and can close."], "caution": "Some of these results are doubtful; see the notes after them.", "structure": {"cell": {"a": 11.454}, "sites": [["Fr", "8c", 0.25, 0.25, 0.25], ["Cu", "4a", 0, 0, 0], ["As", "4b", 0.5, 0.5, 0.5], ["I", "24e", 0.2472, 0, 0]], "relaxed_in": "r²SCAN+rVV10", "before_relaxation": {"source": "a guess, made by putting other elements into a known structure and scaling its cell", "space_group": "Fm-3m", "cell": {"a": 11.51}, "sites": [["Fr", "8c", 0.25, 0.25, 0.25], ["Cu", "4a", 0, 0, 0], ["As", "4b", 0.5, 0.5, 0.5], ["I", "24e", 0.2568, 0, 0]]}}, "values": {"formation_energy_eV_per_atom": -0.811, "energy_above_hull_meV_per_atom": 51, "band_gap_eV": 0.0, "states_at_fermi_level_per_eV_per_atom": 0.03, "unenhanced_sommerfeld_coefficient_mJ_per_K2_per_mol_of_atoms": 0.07, "density_g_per_cm3": 5.95, "volume_Å3_per_atom": 37.56, "magnetic_order": "none", "formation_energy_with_spin_orbit_eV_per_atom": -0.801, "band_gap_with_spin_orbit_eV": 0.0, "states_at_fermi_level_with_spin_orbit_per_eV_per_atom": 0.04, "dimensions_of_bonding": 3, "is_polar": false, "nearest_neighbours_Å": {"Cu–I": 2.83, "As–I": 2.9, "Fr–I": 4.05}, "neighbours": {"Fr": "12 I at 4.05 Å [FrI₁₂ cuboctahedron]", "Cu": "6 I at 2.83 Å [CuI₆ octahedron]", "As": "6 I at 2.90 Å [AsI₆ octahedron]", "I": "1 Cu at 2.83 Å, 1 As at 2.90 Å (Cu–I–As 180°) and 4 Fr at 4.05 Å"}, "lowest_mixture_of_other_formulas": [{"formula": "Fr3As2I9", "space_group": "P6_3/mmc", "share_of_atoms": 0.7, "formation_energy_eV_per_atom": -0.927, "structure_is_by_analogy": true}, {"formula": "Fr3Cu2I5", "space_group": "Pnma", "share_of_atoms": 0.167, "formation_energy_eV_per_atom": -1.126, "structure_is_by_analogy": true}, {"formula": "Cu4I5", "space_group": "I-4", "share_of_atoms": 0.12, "formation_energy_eV_per_atom": -0.215, "structure_is_from": "OQMD"}, {"formula": "Cu", "share_of_atoms": 0.013}], "energy_above_that_mixture_meV_per_atom": 51}, "notes_on_the_results": {"notes": ["The states at the Fermi level are averaged over about 0.1 eV. Its bands overlap so little that this average may be what gives it most of them, so they and the Sommerfeld coefficient are only rough.", "Through its 6 I, Cu shares corners with 6 As. Through its 6 I, As shares corners with 6 Cu. That count leaves out Fr.", "The formation energy is relative to bcc Fr (a calculated form, as the solid has never been made), fcc Cu, grey As and solid I₂.", "No lower state came from starting with parallel spins.", "Any gap is under 0.05 eV, as the valence and conduction bands touch or nearly do. They are at most 0.02 eV apart.", "With spin–orbit coupling it has no gap, as the valence and conduction bands touch."]}, "run_times": {"relaxation_and_ground_state": ["The learned potential PET-MAD, first guess at the structure, which DFT may not use (10 atoms): 9 s on 4 vCPUs (AMD EPYC).", "r²SCAN+rVV10 single point, 5 runs (10 atoms): from 24 s (4×4×4 k-mesh, light settings) to 86 s (4×4×4 k-mesh, spin-polarised, light settings) on 4 vCPUs (Intel Xeon), summing to 4.5 min.", "r²SCAN+rVV10 relaxation (10 atoms, 4×4×4 k-mesh, 5 steps): 2.4 min on 4 vCPUs (Intel Xeon).", "r²SCAN+rVV10 relaxation, 2 runs (10 atoms): 36 s (5×5×5 k-mesh, 3 steps) and 38 s (6×6×6 k-mesh, 2 steps) on 16 vCPUs (Intel Xeon).", "r²SCAN+rVV10 single point with band energies, 3 runs (10 atoms, 5×5×5 k-mesh): from 52 s (bands at 7 k-points) to 73 s (bands at 20 k-points) on 4 vCPUs (Intel Xeon), summing to 3.2 min.", "r²SCAN+rVV10 single point with band energies (10 atoms, 5×5×5 k-mesh, bands at 96 k-points): 33 s on 16 vCPUs (Intel Xeon).", "r²SCAN+rVV10 single point with density of states (10 atoms, 4×4×4 k-mesh, 8×8×8 k-mesh for the density of states): 59 s on 4 vCPUs (Intel Xeon).", "r²SCAN+rVV10+SOC single point with density of states (10 atoms, 4×4×4 k-mesh, 8×8×8 k-mesh for the density of states): 2.0 min on 16 vCPUs (Intel Xeon).", "r²SCAN+rVV10+SOC single point with band energies (10 atoms, 4×4×4 k-mesh, bands at 7 k-points): 92 s on 16 vCPUs (Intel Xeon).", "Together these used 2.2 vCPU-hours."]}}